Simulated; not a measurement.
{"formula": "Li2UZr2S6", "space_group": "C2/m", "property": "Bader charges", "method": {"name": "r²SCAN, with Bader's analysis of the density", "program": "our DFT code", "known_error": "In our tests on over 100 crystals, our DFT code's and VASP's mean charges of an element differed by 0.01 e in the median, and by about 0.3 e at most, in perchlorates, where our DFT code's match a calculation with all the electrons."}, "notes": ["A Bader charge is not an oxidation state: in a salt it's usually smaller, and in an alloy it also counts how the atoms share the space.", "Our own script averages the atoms' charges, and gives any maximum of the density on a bond between two like atoms of a non-metal or metalloid to those atoms.", "Electrons between the atoms, as in an electride, count as an atom's unless the density has a maximum there.", "The values leave out spin–orbit coupling.", "The remaining notes are on the crystal's structure and ground state.", "A partly filled 5f shell has several states in r²SCAN, and a calculation can end in one that is up to 0.1 eV per atom above the lowest, with another gap and another ranking of the magnetic orders. In our tests, r²SCAN's volumes for metals with moments on uranium ran from 4% too small to 7% too large.", "DFT can miss strong correlation in the 5f bands of uranium, so the real states at the Fermi level may be quite different.", "r²SCAN can give a metal moments that are too large, or that the real one lacks, and can choose the wrong order."], "caution": "The crystal's structure or ground state is in some doubt; see the notes after the results.", "values": {"mean_charges_e": {"Li": 0.91, "U": 1.94, "Zr": 2.04, "S": -1.31}, "mean_basin_volumes_Å3": {"Li": 3.8, "U": 19.8, "Zr": 13.1, "S": 29.0}}, "structure": {"cell": {"a": 6.474, "b": 11.319, "c": 6.586, "beta": 109.36}, "sites": [["Li", "4g", 0, 0.1691, 0], ["U", "2c", 0, 0, 0.5], ["Zr", "4h", 0, 0.3353, 0.5], ["S", "4i", 0.265, 0, 0.2519], ["S", "8j", 0.246, 0.323, 0.2556]], "relaxed_in": "r²SCAN", "starting_structure": "a calculated one from the Alexandria database"}, "ground_state": {"method": "r²SCAN", "program": "our DFT code", "energy_above_hull_meV_per_atom": 50, "magnetic_order": "antiferromagnetic"}, "notes_on_the_results": {"notes": ["The remaining notes are on the crystal's structure and ground state.", "The ground state's moments on uranium are the spins alone, without the orbital moments that spin–orbit coupling brings. The real moments on uranium, and their order, may be quite different, and in many such metals they vanish."]}, "run_times": {"this_property": ["Our DFT code, r²SCAN single point with Bader charges (22 atoms, 256 k-points, spin-polarised): 2.4 min on 16 vCPUs (Intel Xeon)."]}}